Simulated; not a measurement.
{"formula": "Na2ZrSn3Se6", "space_group": "C2/m", "property": "relaxed structure and formation energy", "method": {"name": "r²SCAN+rVV10", "program": "dft"}, "notes": ["A learned potential took the relaxation's first steps, and DFT finished it. No distortion of lower symmetry was looked for, except any that an order of spins or orbitals brings, so the crystal may be unstable against one.", "The values with spin–orbit coupling rest on a further run, with no atom moved. All the others leave it out.", "The hull is built from a list of measured and predicted phases of these elements, in the same method. Most of those were relaxed by a learned potential and then loosely by DFT, which in a few left the potential's cell as it was.", "In our tests the cohesive energies of 22 transition metals missed by 0.4 eV per atom on average, and a compound carries its elements' errors in proportion.", "A label such as Sn1 counts that element's sites, in the structure's order.", "Our list of phases has no other structure of this formula, so none was compared."], "caution": "Some of these results are doubtful; see the notes after them.", "values": {"formation_energy_eV_per_atom": -0.963, "energy_above_hull_meV_per_atom": 48, "cohesive_energy_eV_per_atom": 3.87, "band_gap_eV": 0.79, "gap_is_direct": false, "least_direct_gap_eV": 0.88, "density_g_per_cm3": 5.23, "volume_Å3_per_atom": 25.59, "magnetic_order": "none", "formation_energy_with_spin_orbit_eV_per_atom": -0.956, "band_gap_with_spin_orbit_eV": 0.77, "least_direct_gap_with_spin_orbit_eV": 0.85, "dimensions_of_bonding": 3, "is_polar": false, "nearest_neighbours_Å": {"Zr–Se": 2.7, "Sn–Se": 2.86, "Na–Se": 2.95}, "neighbours": {"Na": "6 Se (2 at 2.95, 2 at 2.97 and 2 at 3.04 Å) [NaSe₆ octahedron, angles 81 to 95°]", "Zr": "6 Se (4 at 2.70 and 2 at 2.77 Å) [ZrSe₆ octahedron]", "Sn1": "6 Se (4 at 2.94 and 2 at 3.10 Å) [SnSe₆ octahedron, angles 80 to 100°]", "Sn2": "6 Se (2 at 2.86, 2 at 2.94 and 2 at 3.24 Å)", "Se1": "1 Zr at 2.77 Å, 3 Sn (2 at 2.86 and 1 at 3.10 Å) and 2 Na at 3.04 Å", "Se2": "1 Zr at 2.70 Å, 3 Sn (2 at 2.94 and 1 at 3.24 Å) and 2 Na at 2.95 and 2.97 Å"}, "lowest_mixture_of_other_formulas": [{"formula": "SnSe", "space_group": "Pnma", "share_of_atoms": 0.5, "formation_energy_eV_per_atom": -0.478, "structure_is_from": "the Materials Project"}, {"formula": "Na2ZrSe3", "space_group": "C2/m", "share_of_atoms": 0.5, "formation_energy_eV_per_atom": -1.544, "structure_is_from": "the Materials Project"}], "energy_above_that_mixture_meV_per_atom": 48}, "structure": {"cell": {"a": 7.228, "b": 12.482, "c": 7.198, "beta": 108.92}, "sites": [["Na", "4g", 0, 0.3314, 0], ["Zr", "2a", 0, 0, 0], ["Sn", "2d", 0, 0.5, 0.5], ["Sn", "4h", 0, 0.1623, 0.5], ["Se", "4i", 0.2258, 0, 0.7541], ["Se", "8j", 0.2304, 0.1512, 0.2306]], "relaxed_in": "r²SCAN+rVV10", "before_relaxation": {"source": "a calculated one from the Alexandria database", "space_group": "C2/m", "cell": {"a": 7.329, "b": 12.689, "c": 7.262, "beta": 109.09}, "sites": [["Na", "4g", 0, 0.3302, 0], ["Zr", "2a", 0, 0, 0], ["Sn", "2d", 0, 0.5, 0.5], ["Sn", "4h", 0, 0.161, 0.5], ["Se", "4i", 0.2248, 0, 0.7554], ["Se", "8j", 0.2299, 0.1498, 0.2319]]}}, "notes_on_the_results": {"notes": ["Through its 6 Se, Na shares edges with 3 Na, 3 Zr and 6 Sn, and corners with 6 Sn. Through its 6 Se, Zr shares edges with 6 Na and 6 Sn, and corners with 6 Sn. Through its 6 Se, each Sn shares edges with 4 Na, 2 Zr and 6 Sn, and corners with 4 Na and 2 Zr.", "The formation energy is relative to bcc Na, ω-Zr (lower in r²SCAN+rVV10 than its usual form), grey Sn and trigonal Se.", "No moments survive from a start with parallel spins.", "The band gap is indirect, from the zone-boundary point k = (0, 0, 0.5) to the zone-boundary point k = (0, 1, 0.5). The least direct gap lies at the zone-boundary point k = (0, 0, 0.5). Here k is in the reciprocal axes of the conventional cell.", "At its size, the gap in r²SCAN+rVV10 is typically 20 to 40% too narrow, by our tests, and can be under half the real one."], "on_the_method": {"known_error": "On compounds with a large volume per atom in our tests, it missed measured formation enthalpies by 0.06 eV per atom and volumes by 1.7% on average. Its competing phases and elements may have used any of our builds. Put on one zero, their energies agreed within 0.13 meV per atom in nine of ten, but about one magnetic run in fifty ended in another state."}}, "run_times": {"relaxation_and_ground_state": ["The learned potential PET-MAD, first guess at the structure, which DFT may not use (12 atoms): 9 s on 4 vCPUs (Intel Xeon).", "r²SCAN+rVV10 single point, 2 runs (12 atoms, 36 k-points): 11 s and 18 s (spin-polarised) on 4 vCPUs (Intel Xeon).", "r²SCAN+rVV10 single point, 2 runs (12 atoms): 6 s (192 k-points) and 14 s (150 k-points) on 16 vCPUs.", "r²SCAN+rVV10 relaxation, 2 runs (12 atoms): 6 s (4×4×4 k-mesh, 5 steps) and 9 s (36 k-points, 6 steps) on 16 vCPUs.", "r²SCAN+rVV10 single point with band energies, 3 runs (12 atoms, 80 k-points): from 4 s (bands at 10 k-points) to 18 s (bands at 151 k-points) on 16 vCPUs, summing to 31 s.", "r²SCAN+rVV10+SOC single point with band energies (12 atoms, 36 k-points, bands at 8 k-points): 8 s on 16 vCPUs (AMD EPYC).", "Together these used 22 vCPU-minutes."]}}